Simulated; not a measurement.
{"formula": "Cs3K2VF9", "space_group": "C2/m", "property": "effective masses", "method": {"name": "r²SCAN+U without spin–orbit coupling or phonons, as the bare bands' conductivity masses, averaged over each edge's carriers at 300 K", "program": "The DFT code and BoltzTraP2 26.3.1"}, "notes": ["A carrier's mass is the harmonic mean over directions.", "The distance to the next band is the least at one k-point, among the states within 0.1 eV of the edge.", "A density-of-states mass is that of one band with both spins which would hold as many carriers.", "The moments are held in their order, which a real crystal may have lost at 300 K. Another order, even of nearly the same energy, can halve or double a heavy mass.", "Values are capped at 50 mₑ. A heavier mass is only rough, and the interpolation's noise can make it far too light.", "These masses can depend strongly on the U, and with the same U two codes differed by a quarter in one of our tests. Real carriers in such a crystal may hop as small polarons, which are left out.", "Coordinates of k are in the reciprocal axes of the conventional cell.", "The remaining notes are on the crystal's structure and ground state.", "In our tests on five chlorides and bromides, the gap in r²SCAN with a U was up to 1.5 eV too narrow. We have tested no fluoride, whose gap may be several eV too narrow.", "r²SCAN+U can choose the wrong magnetic order, or give one to a crystal that really has none.", "A U can give moments to a compound with one d electron that really has none, as it does the metal SrVO₃, and VO₂, whose ions really pair.", "With a U, an order of the d orbitals can distort a crystal far more than it really does."], "caution": "Some of these results are doubtful; see the notes after them.", "structure": {"cell": {"a": 11.475, "b": 6.628, "c": 7.993, "beta": 90.34}, "sites": [["Cs", "2a", 0, 0, 0], ["Cs", "4i", 0.3326, 0, 0.7299], ["K", "4i", 0.3333, 0, 0.1986], ["V", "2c", 0, 0, 0.5], ["F", "2b", 0, 0.5, 0], ["F", "4e", 0.25, 0.25, 0], ["F", "4i", 0.1342, 0, 0.3685], ["F", "8j", 0.0638, 0.1996, 0.6323]], "relaxed_in": "r²SCAN+U (U = 1 eV on V)", "starting_structure": "a calculated one from the Alexandria database"}, "values": {"electron_mass_mₑ": "over 50", "electron_masses_by_direction_mₑ": {"along b": "over 50", "normal to the bc plane": "over 50", "along c": "over 50"}, "electron_density_of_states_mass_mₑ": 21, "effective_density_of_conduction_states_at_300_K_per_cm3": 2.5e+21, "conduction_bottom_at": "zone-boundary point k = (1, 0, 0)", "distance_to_the_next_conduction_band_of_its_spin_eV": 0.0, "distance_to_the_conduction_bottom_of_the_other_spin_eV": 0.72, "hole_mass_mₑ": "over 50", "hole_masses_by_direction_mₑ": {"at 3° from the normal to the ab plane": "over 50", "at 3° from a": "over 50", "along b": "over 50"}, "hole_density_of_states_mass_mₑ": 16, "effective_density_of_valence_states_at_300_K_per_cm3": 1.6e+21, "valence_top_at": "zone-boundary point k = (1, 0, −0.5)", "distance_to_the_next_valence_band_of_its_spin_eV": 0.59, "distance_to_the_valence_top_of_the_other_spin_eV": 0.63}, "ground_state": {"method": "r²SCAN+U", "program": "dft", "energy_above_hull_meV_per_atom": 22, "magnetic_order": "ferromagnetic", "kind_of_order_is_decided_in_this_method": false}, "notes_on_the_results": {"notes": ["The conduction band comes within 0.02 eV of its bottom at the zone-boundary point k = (1, 0, −0.5) too.", "Electrons, whose edge lies at the zone-boundary point k = (1, 0, 0): 80 mₑ along b, 360 normal to the bc plane and 520 along c, with a harmonic mean of 180. Their band comes within 0.02 eV of that edge at the zone-boundary point k = (1, 0, −0.5), where the gap counts as direct. Their density-of-states mass, that of one band with both spins which would hold as many carriers as all their valleys do, is 21.2 mₑ. At the edge's own wavevector, the next band of its spin lies 0.05 eV higher. Among the states within 0.1 eV of the edge, that vertical distance falls to zero. The other spin's edge lies about 0.72 eV higher.", "Holes, whose edge lies at the zone-boundary point k = (1, 0, −0.5): 100 mₑ at 3° from the normal to the ab plane, 190 at 3° from a and 560 along b, with a harmonic mean of 180. Their density-of-states mass, that of one band with both spins which would hold as many carriers as all their valleys do, is 15.7 mₑ. At the edge's own wavevector, the next band of its spin lies 0.69 eV lower. Among the states within 0.1 eV of the edge, that vertical distance falls to about 0.59 eV. The other spin's edge lies about 0.63 eV lower.", "The gap of these bands, 1.50 eV, is well under HSE06's, 3.40, but HSE06 can overstate the gaps of such compounds, so either may be the nearer.", "A check of the slopes at some points suggests that the interpolation makes the electrons about 8% too heavy.", "The remaining notes are on the crystal's structure and ground state.", "The crystal's structure is within 0.1 Å of space group P-3m1.", "The crystal's relaxation began in space group P-3m1 with 15 atoms in the primitive cell, and didn't keep that symmetry.", "The magnetic order is undecided, since the lowest states are too close to rank with confidence."], "on_the_method": {"known_error": "We have no test on magnets or on bands as narrow as its electrons' and holes', whose masses depend strongly on the functional and the U, and whose real carriers often hop as small polarons."}}, "run_times": {"this_property": ["r²SCAN+U single point with band energies, 4 runs (15 atoms, 144 k-points, spin-polarised): from 26 s (bands at 53 k-points) to 55 s (bands at 320 k-points) on 16 vCPUs (Intel Xeon), summing to 2.5 min.", "BoltzTraP2, band interpolation and Boltzmann transport (15 atoms, 3 bands, 53 irreducible k-points): 3 s on 4 vCPUs (AMD EPYC).", "Together these used 41 vCPU-minutes."]}}